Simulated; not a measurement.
{"formula": "MnV2O6", "space_group": "C2/m", "property": "refractive index and optical absorption", "method": {"name": "r²SCAN+U by independent particles, moved to HSE06's gap, without excitons, local fields, phonons or spin–orbit coupling", "program": "dft", "known_error": "We have no test on magnets, and in our tests on 54 other crystals with direct gaps over 1.2 eV, it missed the refractive index measured below the gap by 3% on average."}, "notes": ["In a magnet one shift for all transitions is crude, and those within an ion's own shell, which colour many such crystals, are missing.", "The onsets share the error of HSE06's gap. In our tests on 44 magnetic insulators of 3d metals, HSE06 missed the measured gap, mostly an edge of absorption, by 0.7 eV on average, and was usually too wide.", "Coordinates of k are in the reciprocal axes of the conventional cell.", "The remaining notes are on the crystal's structure and ground state.", "In our tests on oxides of divalent Mn or Ni, the gap in r²SCAN with a U was mostly too narrow, by up to 1.8 eV.", "r²SCAN+U can choose the wrong magnetic order, or give one to a crystal that really has none."], "caution": "The crystal's structure or ground state is in some doubt; see the notes after the results.", "values": {"refractive_index_at_long_wavelengths": 2.46, "electronic_permittivity": 6.03, "refractive_index_at_589_nm": 2.69, "refractive_index_at_589_nm_by_polarisation": {"at 6° from c": 2.55, "along b": 2.56, "nearly perpendicular to the bc plane": 2.95}, "birefringence_at_long_wavelengths": 0.288, "birefringence_at_589_nm": 0.399, "abbe_number": null, "onset_of_direct_absorption_at_1_per_μm_eV": 2.36, "onset_above_band_gap_eV": 0.17, "onset_of_direct_absorption_at_10_per_μm_eV": 2.87, "direct_absorption_at_589_nm_per_μm": 0, "efficiency_of_an_ideal_solar_cell_0.5_μm_thick_by_direct_absorption_percent": 13.9}, "structure": {"cell": {"a": 9.324, "b": 3.505, "c": 6.741, "beta": 112.88}, "sites": [["Mn", "2a", 0, 0, 0], ["V", "4i", 0.1891, 0, 0.6483], ["O", "4i", 0.0328, 0, 0.7125], ["O", "4i", 0.3062, 0, 0.435], ["O", "4i", 0.3439, 0, 0.8837]], "relaxed_in": "r²SCAN+U (U = 1.7 eV on Mn and 1 eV on V)", "starting_structure": "a measured one from the Crystallography Open Database"}, "ground_state": {"method": "r²SCAN+U", "program": "dft", "energy_above_hull_meV_per_atom": 0, "magnetic_order": "ferromagnetic", "kind_of_order_is_decided_in_this_method": false}, "notes_on_the_results": {"notes": ["Every transition is moved up by 0.89 eV, which makes the least direct gap 2.33 eV, as in HSE06. The band gap in HSE06 is 2.19 eV, and without phonons nothing is absorbed between the two.", "The transition across r²SCAN+U's least direct gap, at a point near k = (0.54, 0.38, −0.52), is weak: its Kane energy 2|p|²/m is 0.12 eV, as a mean over polarisations. No transition at that point up to 3.0 eV higher has a mean Kane energy of 1 eV.", "Some polarisation reaches 1 per μm at 2.33 eV, and at 2.44 eV all of them do, a spread of 0.11 eV.", "Up to 9 eV, the mean ε₂, smoothed, has peaks of 5.9 at 3.5 eV, 7.8 at 4.9 eV and 5.9 at 8.0 eV.", "The mean index rises by 0.3102 from 656 to 486 nm, for an Abbe number of 5.5, which doesn't count, since the crystal absorbs at or near those wavelengths.", "Sunlight (AM1.5G) offers 10.8 mA/cm² above the band gap of 2.19 eV, of which a film 500 nm thick on a mirror, with no reflection at its front, absorbs 8.0. With only the radiative loss of a perfect absorber with that gap, a film's efficiency would be 13.9%.", "The remaining notes are on the crystal's structure and ground state.", "The magnetic order is undecided, since the lowest states are too close to rank with confidence.", "The gap depends on the order: in r²SCAN+U and on the same k-points, another state, with opposed spins and no net moment, has a gap that is 0.29 eV wider."]}, "run_times": {"this_property": ["HSE06 single point with band energies (9 atoms, 81 k-points, bands at 6 k-points, spin-polarised): 62 s on 16 vCPUs (AMD EPYC).", "r²SCAN+U single point with independent-particle optics, 2 runs (9 atoms, 450 k-points, spin-polarised): 21 s (1 k-point for the optics, 27 empty bands) and 2.7 min (40 empty bands) on 16 vCPUs (AMD EPYC).", "Together these used 65 vCPU-minutes."]}}